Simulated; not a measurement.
{"formula": "HfZr2NiAg2Al3", "space_group": "Amm2", "property": "Bader charges", "method": {"name": "r²SCAN, with Bader's analysis of the density", "program": "our DFT code", "known_error": "In our tests on over 100 crystals, our DFT code's and VASP's mean charges of an element differed by 0.01 e in the median, and by about 0.3 e at most, in perchlorates, where our DFT code's match a calculation with all the electrons."}, "notes": ["Sites are numbered by element in the order of the structure's list, and are given only where an element's atoms differ by 0.05 e or more.", "A Bader charge is not an oxidation state: in a salt it's usually smaller, and in an alloy it also counts how the atoms share the space.", "Our own script averages the atoms' charges, and gives any maximum of the density on a bond between two like atoms of a non-metal or metalloid to those atoms.", "Electrons between the atoms, as in an electride, count as an atom's unless the density has a maximum there.", "The values leave out spin–orbit coupling."], "structure": {"cell": {"a": 4.087, "b": 11.522, "c": 6.729}, "sites": [["Hf", "2a", 0, 0, 0], ["Zr", "4d", 0, 0.1975, 0.41], ["Ni", "2a", 0, 0, 0.6129], ["Ag", "4e", 0.5, 0.1644, 0.1067], ["Al", "2b", 0.5, 0, 0.375], ["Al", "4e", 0.5, 0.1181, 0.725]], "relaxed_in": "r²SCAN", "starting_structure": "a calculated one from the Open Quantum Materials Database"}, "values": {"mean_charges_e": {"Hf": 1.51, "Zr": 1.5, "Ni": -2.81, "Ag": -2.24, "Al": 0.93}, "charges_of_unlike_sites_e": {"Al1": 0.89, "Al2": 0.95}, "mean_basin_volumes_Å3": {"Hf": 15.5, "Zr": 15.4, "Ni": 24.1, "Ag": 26.5, "Al": 11.7}}, "ground_state": {"method": "r²SCAN", "program": "our DFT code", "energy_above_hull_meV_per_atom": 70, "magnetic_order": "none"}, "run_times": {"this_property": ["Our DFT code, r²SCAN single point with Bader charges (9 atoms, 540 k-points): 58 s on 4 vCPUs (AMD EPYC)."]}}